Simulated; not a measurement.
{"formula": "Ca2Ag7Al12", "space_group": "P-6", "property": "Bader charges", "method": {"name": "r²SCAN, with Bader's analysis of the density", "program": "our DFT code", "known_error": "In our tests on over 100 crystals, our DFT code's and VASP's mean charges of an element differed by 0.01 e in the median, and by about 0.3 e at most, in perchlorates, where our DFT code's match a calculation with all the electrons."}, "notes": ["Sites are numbered by element in the order of the structure's list, and are given only where an element's atoms differ by 0.05 e or more.", "A Bader charge is not an oxidation state: in a salt it's usually smaller, and in an alloy it also counts how the atoms share the space.", "Our own script averages the atoms' charges, and gives any maximum of the density on a bond between two like atoms of a non-metal or metalloid to those atoms.", "Electrons between the atoms, as in an electride, count as an atom's unless the density has a maximum there."], "values": {"mean_charges_e": {"Ca": 1.4, "Ag": -2.14, "Al": 1.01}, "charges_of_unlike_sites_e": {"Ag1": -2.01, "Ag2": -1.87, "Ag3": -2.45, "Al1": 1.04, "Al2": 1.17, "Al3": 0.95, "Al4": 0.9}, "mean_basin_volumes_Å3": {"Ca": 14.5, "Ag": 29.3, "Al": 12.9}}, "structure": {"cell": {"a": 10.373, "c": 4.169}, "sites": [["Ca", "1a", 0, 0, 0], ["Ca", "1d", "1/3", "2/3", 0.5], ["Ag", "1e", "2/3", "1/3", 0], ["Ag", "3j", 0.0558, 0.4625, 0], ["Ag", "3k", 0.2435, 0.2177, 0.5], ["Al", "3j", 0.1219, 0.7417, 0], ["Al", "3j", 0.3758, 0.1845, 0], ["Al", "3k", 0.0355, 0.2883, 0.5], ["Al", "3k", 0.5408, 0.4176, 0.5]], "relaxed_in": "r²SCAN", "starting_structure": "a calculated one from the Alexandria database"}, "ground_state": {"method": "r²SCAN", "program": "our DFT code", "energy_above_hull_meV_per_atom": 64, "magnetic_order": "none"}, "run_times": {"this_property": ["Our DFT code, r²SCAN single point with Bader charges (21 atoms, 300 k-points): 21 s on 16 vCPUs (AMD EPYC)."]}}